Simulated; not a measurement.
{"formula": "FrCu(SO4)2", "space_group": "P-1", "property": "effective masses", "method": {"name": "r²SCAN without spin–orbit coupling or phonons, as the bare bands' conductivity masses, averaged over each edge's carriers at 300 K", "program": "The DFT code and BoltzTraP2 26.3.1"}, "notes": ["A carrier's mass is the harmonic mean over directions.", "The distance to the next band is the least at one k-point, among the states within 0.1 eV of the edge.", "A density-of-states mass gives the effective density of states at 300 K, and can lie under the conductivity mass where a band isn't parabolic.", "Values are capped at 50 mₑ. A heavier mass is only rough, and the interpolation's noise can make it far too light.", "Coordinates of k are in the reciprocal axes of the conventional cell.", "The remaining notes are on the crystal's structure and ground state.", "Nearly all the compounds of Fr from which the hull is built are copies of like elements' compounds, so a missing competing phase is likelier than usual.", "r²SCAN binds monovalent Cu in oxides too weakly against divalent Cu and the metal, by about 0.1 eV for each Cu atom in our test against measurement. So it makes Cu₂O unstable against CuO and Cu, though the real one is stable.", "In our tests on oxides and fluorides of Cu or Ag that is beyond divalent, the gap in r²SCAN was typically 45 to 65% narrower than HSE06's, which may itself be too wide."], "caution": "Some of these results are doubtful; see the notes after them.", "structure": {"cell": {"a": 4.334, "b": 5.189, "c": 9.344, "alpha": 71.11, "beta": 85.46, "gamma": 69.74}, "sites": [["Fr", "1a", 0, 0, 0], ["Cu", "1g", 0, 0.5, 0.5], ["S", "2i", 0.409, 0.6661, 0.6889], ["O", "2i", 0.1976, 0.7176, 0.5548], ["O", "2i", 0.2458, 0.5334, 0.3277], ["O", "2i", 0.3062, 0.5069, 0.8317], ["O", "2i", 0.5927, 0.0501, 0.3192]], "relaxed_in": "r²SCAN", "starting_structure": "a guess, made by putting other elements into another crystal's structure, with its cell estimated from like compounds, by learned potentials and a fit to DFT's volumes"}, "values": {"electron_mass_mₑ": 30, "electron_masses_by_direction_mₑ": {"at 7° from a": 13, "at 14° from [011]": "over 50", "at 27° from [01−1]": "over 50"}, "electron_density_of_states_mass_mₑ": 21, "effective_density_of_conduction_states_at_300_K_per_cm3": 2.3e+21, "conduction_bottom_at": "Γ", "distance_to_the_next_conduction_band_eV": "over 5", "hole_mass_mₑ": 9.6, "hole_masses_by_direction_mₑ": {"at 3° from b": 4.8, "at 5° from the normal to the bc plane": 11, "normal to the ab plane": "over 50"}, "hole_density_of_states_mass_mₑ": 12, "effective_density_of_valence_states_at_300_K_per_cm3": 1.1e+21, "valence_top_at": "zone-boundary point k = (0, 0.5, 0)", "distance_to_the_next_valence_band_eV": 0.01}, "ground_state": {"method": "r²SCAN", "program": "dft", "energy_above_hull_meV_per_atom": 31, "magnetic_order": "none"}, "notes_on_the_results": {"notes": ["Electrons, whose edge lies at Γ: 13.4 mₑ at 7° from a, 58 at 14° from [011] and 120 at 27° from [01−1], with a harmonic mean of 29.8. Their density-of-states mass, with all bands and valleys, is 20.5 mₑ. At the edge's own wavevector, the next band lies 5.01 eV higher. Among the states within 0.1 eV of the edge, that vertical distance is no smaller.", "Holes, whose edge lies at the zone-boundary point k = (0, 0.5, 0): 4.83 mₑ at 3° from b, 10.7 at 5° from the normal to the bc plane and 92 normal to the ab plane, with a harmonic mean of 9.62. Their density-of-states mass, with all bands and valleys, is 12.5 mₑ. At the edge's own wavevector, the next band lies 0.20 eV lower. Among the states within 0.1 eV of the edge, that vertical distance falls to about 0.01 eV.", "HSE06 puts the valence top near k = (0.17, 0.37, 0.03), so the holes' masses may differ from these.", "The gap of these bands, 1.16 eV, is well under HSE06's with spin–orbit coupling, 2.21, but HSE06 can overstate the gaps of such compounds, so either may be the nearer.", "The remaining notes are on the crystal's structure and ground state.", "The crystal's relaxation moved far from the starting structure."], "on_the_method": {"known_error": "We have no test on bands as narrow as its electrons' and holes', whose masses depend strongly on the functional, and whose real carriers often hop as small polarons."}}, "run_times": {"this_property": ["r²SCAN single point with band energies, 4 runs (12 atoms, 72 k-points): from 16 s (bands at 142 k-points) to 30 s (bands at 320 k-points) on 16 vCPUs (Intel Xeon), summing to 99 s.", "r²SCAN single point with band energies (12 atoms, 72 k-points, bands at 14 k-points): 40 s on 4 vCPUs (Intel Xeon).", "BoltzTraP2, band interpolation and Boltzmann transport (12 atoms, 6 bands, 421 irreducible k-points): 12 s on 4 vCPUs (AMD EPYC).", "Together these used 30 vCPU-minutes."]}}